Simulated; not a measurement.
{"title": "Selective deposition: binding and first reactions of RuO₄ [ruthenium tetroxide] on bare Pt(111)", "notation": "A star marks what is bound to the surface.", "series": [{"series": "Selective deposition: RuO₄ [ruthenium tetroxide] on each surface", "what_changes": "the surface"}, {"series": "Selective deposition: each precursor on bare Pt(111)", "what_changes": "the precursor"}], "method": {"slab": "The slab was cut from the bulk crystal, with 4 atomic layers. The lowest 2 are held at the bulk's places. For this record DFT relaxed all but the 32 held atoms of the slab's 64 (Pt₆₄), in a periodic cell of 11.10 by 11.10 Å at 120° (1.07 nm²) that is 25 Å high.", "dft": "Plane-wave PAW DFT, with a cutoff of 570 eV (around which the plane waves fade out), a 3×3 mesh of k-points centred on Γ, Gaussian smearing of 0.2 eV and a dipole correction. Each gas is one molecule in a box, at the same cutoff. Structures were converged on r²SCAN+rVV10's own forces, to 0.03 eV/Å unless a doubt says otherwise, by our optimiser, in which a learned potential only chooses the next point. Each energy is then a single point with a search for lower electronic states, magnetic ones included. The values in optB88-vdW, rev-vdW-DF2 and RPBE are such single points on r²SCAN+rVV10's structures, and not those methods' own minima or saddles. RPBE has no dispersion term, so can put a state that dispersion binds, as it does a large adsorbed molecule, far too high.", "search_for_poses": "Poses of the whole molecule were proposed by the learned potential PET-MAD-S 1.6.0 and another learned potential, from 208 starts and by brief heating. DFT relaxed 6 of the lowest. The bound state is the lowest that stayed whole, of those and of the reactions' own starts, and a lower one may exist.", "search_for_reactions": "The sorts of reaction were chosen by rule, from the molecule's groups and the face's sites. Each was searched with the potential PET-MAD (PET-MAD-S 1.6, learned from r²SCAN without spin), with D3(BJ) added, from many docked starts at a few sites of each kind and from the lowest poses, by climbing from half-made bonds and by driving them. DFT followed the likeliest paths of the likeliest sorts, going by their tops and by how firmly their products are held. A product is its own path's, and a lower one may lie at another site. A saddle has a negative curvature in DFT, and was followed down on both sides. No barrier was searched for between the gas, the bound state and a path's own start. A lower path, or another reaction altogether, may exist.", "warnings": "The optimiser's points go through the program's interface for dynamics, which can warn of a trajectory's energy whenever the search jumps to an unrelated structure. A real change of electronic state at a given structure shows against its single point, and is then listed as a doubt.", "states": "All of these are r²SCAN+rVV10's, unless a key names another method. An atom's number is its place in the cell, and a bonded neighbour is any atom within about 1.3 times the sum of the covalent radii, which at a saddle can be a mere contact. Energies count from the surface before the step, with any arriving gas far away. An imaginary wavenumber is from DFT's curvature along a direction that the optimiser's model gave, so its size is a lower limit. Atoms' moments are Hirshfeld's. Where a molecule has no bound empty level, its LUMO is a state of its box. A d band's centre is taken from 10 eV below the Fermi level to 5 eV above. The dipole is the whole cell's, and is positive where its positive end is on top. Lists of vibrations hold the other atoms still, and so can give a smaller imaginary one. Positions are those of the molecule and the atoms that hold it, with the vacuum along +z."}, "known_errors": ["This method's transition states missed our check against measurements: r²SCAN+rVV10 put 18 of 19, mostly of small molecules on silicon and metals, lower against the gas than experiments do, and was off by 0.38 eV on average (76% of their mean size, or 3.7 decades in a rate at 250 °C), and rev-vdW-DF2 by 0.30 eV (59%). A second check judged r²SCAN+rVV10's mean errors by pass marks that we fixed beforehand. Its measurements are mostly of small molecules, and its desorptions mostly of weakly bound ones, near 200 K. The 55 free-energy barriers to desorption from metals were 22% off, mostly too high, which passes, but is no better than guessing one value for all (rev-vdW-DF2 was 30% off, mostly too low, and misses). Without Au and Ag r²SCAN+rVV10's error is 32%, which would miss. The 31 on bare oxides and graphite were 18% off, which passes (rev-vdW-DF2 was 29% off, and misses). The 20 prefactors of desorption were 1.5 decades off, mostly too high, which only just passes, but is no better than guessing one value for all. The 16 free-energy barriers to a first reaction on metals were 26% off, mostly too low, which misses (rev-vdW-DF2 was 26% off, mostly too low, and misses). The 14 free-energy barriers to a layer's decomposition on metals were 51% off, mostly too high, which misses, and is no better than guessing one value for all (rev-vdW-DF2 was 50% off, and misses). The worst was four times too high, in a perfect layer that left its fragments no free site, and 3 more layers gave no value. The 10 chances that a precursor reacts at a collision were 4.2 decades off, too high in 8, which misses, and is no better than guessing one value for all (rev-vdW-DF2 was 4.0 decades off, too high in 8, and misses). About half of those references are our estimates from the dose that saturates a face, whereas the calculation is for its best site. The 12 chances that H₂ or CH₄ reacts at a collision with a metal were 1.6 decades off, too high in 12, which passes (rev-vdW-DF2 was 1.0 decades off, too high in 10, and passes). The 43 full layers' densities were 27% off, which misses. On metals the outcome was right for 42 of 43 molecules that react on heating, and 18 of 27 that leave whole, which misses. Another 5 of its slowest cases hadn't ended. No rate was checked for a precursor of Mo, Ru or Hf, on a native oxide, or for any precursor on a layer.", "In r²SCAN+rVV10, 39 bound states moved by 0.02 eV on average (1% of the binding), and by 0.2 eV at most. The tops of 34 fastest reactions moved by 0.11 eV (11% of the barrier): four were lower by 0.1 to 0.5 eV, and three were higher, the worst by 0.8 and 1.2 eV. Once a slower reaction's top fell by 0.5 eV, which made it the fastest. Both searches share their potentials and their rules for sites, so they can miss the same path.", "Outside the rates, energies are electronic ones, extrapolated to no smearing, with no zero-point, thermal or entropy terms and no spin–orbit coupling. They hold for this slab and coverage, and the slab's size wasn't varied for this case.", "The face is one ideal slab, without steps, defects or impurities other than any that its description names, and it carries one such molecule in each cell.", "These are calculated steps on ideal slabs, and no forecast of whether or where a film grows, even where the methods agree. A rule that we built on such steps called 22 of 50 published cases of selective deposition rightly (44%), where always saying “no selectivity” gets 25."], "doubts": ["Some of these results are doubtful; see the notes after them."], "binding": {"value": {"quantity": "adsorption energy, which is negative where it binds. With its sign turned it's the barrier to desorption, if none lies in the way of adsorption", "eV": {"r²SCAN+rVV10": -2.36, "optB88-vdW": -1.82, "rev-vdW-DF2": -1.77, "RPBE": -0.49}, "agreement": "The slab's 3 methods with dispersion agree on the sign, and span 0.59 eV, or 25% of r²SCAN+rVV10's value. RPBE, without dispersion, has the same sign as r²SCAN+rVV10."}, "relaxed_poses_above_the_lowest_in_r²SCAN+rVV10_eV": "0.00, 0.00, 0.00, 0.46, 0.59, 0.89. These are the relaxations' own energies, before any search for a lower magnetic state.", "held_by": "3 bonds between its O and the face's Pt", "shortest_distances_Å": {"its O to the face's Pt": 2.02}, "its_most_stretched_bond": "Ru–O, by 6%", "states": {"the surface alone": {"bonded_neighbours_Å": {"Pt57": "9 Pt at 2.78 to 2.79", "Pt62": "9 Pt at 2.78 to 2.79"}, "bader_charges_e": {"Pt57": -0.05, "Pt62": -0.05}, "work_function_eV": 5.82, "d_band_centres_from_the_fermi_level_eV": {"Pt57": -2.42, "Pt62": -2.42}, "dipole_e_Å": 0.0}, "the free molecule": {"bonded_neighbours_Å": {"Ru65": "O69 1.68, O66 1.68, O68 1.68, O67 1.68", "O66": "Ru65 1.68", "O67": "Ru65 1.68"}, "bader_charges_e": {"Ru65": 2.42, "O66": -0.61, "O67": -0.61}, "homo_lumo_gap_eV": {"r²SCAN+rVV10": 3.5}}, "the bound molecule": {"bonded_neighbours_Å": {"Pt57": "O66 2.02, 9 Pt at 2.76 to 2.87", "Pt62": "O67 2.02, 9 Pt at 2.76 to 2.87", "Ru65": "O69 1.68, O67 1.79, O68 1.79, O66 1.79", "O66": "Ru65 1.79, Pt57 2.02", "O67": "Ru65 1.79, Pt62 2.02"}, "bader_charges_e": {"Pt57": 0.2, "Pt62": 0.2, "Ru65": 2.1, "O66": -0.76, "O67": -0.76, "sum over the atoms from the gas": -0.8}, "moments_muB": {"cell": 2.01, "Pt57": 0.02, "Pt62": 0.02, "Ru65": 0.45, "O66": 0.07, "O67": 0.07}, "work_function_eV": 6.11, "dipole_e_Å": -0.17}}, "vibrations": {"method": "r²SCAN+rVV10, harmonic, with imaginary wavenumbers written as negative", "moving_atoms": "O4Ru", "zero_point_energy_less_the_reactants_eV": -0.01, "wavenumbers_per_cm": [943, 714, 713, 679, 444, 444, 405, 252, 251, 136, 136, 126, 114, 67, 67]}, "positions_Å": "Pt57 0.00 15.97 12.87; Pt58 -1.44 18.46 12.87; Pt62 1.44 18.46 12.87; Ru65 0.00 17.63 15.54; O66 0.00 15.96 14.88; O67 1.44 18.46 14.88; O68 -1.44 18.46 14.88; O69 0.00 17.63 17.22"}, "notes_on_the_binding": ["In optB88-vdW the atoms' moments differ much from r²SCAN+rVV10's in the bound molecule.", "In rev-vdW-DF2 the atoms' moments differ much from r²SCAN+rVV10's in the bound molecule.", "In RPBE the atoms' moments differ much from r²SCAN+rVV10's in the bound molecule."], "reactions": [{"sort": "scission of its Ru–O bond", "equation": "RuO₄ → RuO₃* + O*", "reacting_bonds": {"where_the_path's_search_began": "over one Pt atom", "bonds_to_break": ["Ru65–O66"], "pairs_that_the_search_drew_together": ["Ru65–Pt60", "O66–Pt60"]}, "outcome": "One saddle was found on the path.", "doubts": ["Some of these results are doubtful; see the notes after them."], "values": [{"quantity": "barrier, from the bound molecule to the highest saddle", "eV": {"r²SCAN+rVV10": 0.6, "optB88-vdW": 0.67, "rev-vdW-DF2": 0.64, "RPBE": 0.89}, "agreement": "The slab's 3 methods with dispersion span 0.07 eV, or 12% of r²SCAN+rVV10's value."}, {"quantity": "energy of the highest saddle, from the reactants apart", "eV": {"r²SCAN+rVV10": -1.75, "optB88-vdW": -1.14, "rev-vdW-DF2": -1.13, "RPBE": 0.4}, "agreement": "The slab's 3 methods with dispersion agree on the sign, and span 0.62 eV, or 35% of r²SCAN+rVV10's value. RPBE, without dispersion, has the opposite sign to r²SCAN+rVV10."}, {"quantity": "reaction energy with all the products on the surface, from the reactants apart", "eV": {"r²SCAN+rVV10": -2.4, "optB88-vdW": -1.63, "rev-vdW-DF2": -1.63, "RPBE": -0.08}, "agreement": "The slab's 3 methods with dispersion agree on the sign, and span 0.77 eV, or 32% of r²SCAN+rVV10's value. RPBE, without dispersion, has the same sign as r²SCAN+rVV10."}], "notes": ["In optB88-vdW the atoms' moments differ much from r²SCAN+rVV10's in the path's start.", "In rev-vdW-DF2 the atoms' moments differ much from r²SCAN+rVV10's in the path's start.", "In RPBE the atoms' moments differ much from r²SCAN+rVV10's in the path's start."], "states": [{"state": "the path's start", "is": "a minimum", "energy_eV": -2.36, "lengths_Å": {"Ru65–O66": 1.79, "Ru65–Pt60": 3.14, "O66–Pt60": 2.02}, "bonded_neighbours_Å": {"Pt60": "O66 2.02, 9 Pt at 2.76 to 2.87", "Ru65": "O68 1.68, O67 1.79, O69 1.79, O66 1.79", "O66": "Ru65 1.79, Pt60 2.02"}, "bader_charges_e": {"Pt60": 0.2, "Ru65": 2.1, "O66": -0.76, "sum over the atoms from the gas": -0.8}, "moments_muB": {"cell": 2.01, "Pt60": 0.02, "Ru65": 0.45, "O66": 0.07}, "work_function_eV": 6.11, "dipole_e_Å": -0.17, "other_bonds_since_the_reactants": "Pt57–O67 and Pt61–O69 formed"}, {"state": "the saddle", "is": "a saddle", "energy_eV": -1.75, "lengths_Å": {"Ru65–O66": 2.07, "Ru65–Pt60": 2.66, "O66–Pt60": 2.06}, "imaginary_wavenumber_per_cm": 118, "bonded_neighbours_Å": {"Pt60": "O66 2.06, Ru65 2.66, 9 Pt at 2.69 to 2.99", "Ru65": "O68 1.68, O69 1.79, O67 1.80, O66 2.07, Pt60 2.66, Pt57 2.97", "O66": "Pt60 2.06, Pt56 2.10, Ru65 2.07"}, "bader_charges_e": {"Pt60": 0.1, "Ru65": 1.89, "O66": -0.81, "sum over the atoms from the gas": -1.0}, "moments_muB": {"cell": -0.02, "Pt60": 0.0, "Ru65": 0.23, "O66": 0.0}, "work_function_eV": 6.08, "dipole_e_Å": -0.15, "other_bonds_since_the_reactants": "Pt56–O66, Pt57–Ru65, Pt57–O67 and Pt61–O69 formed"}, {"state": "the path's end", "is": "a minimum", "energy_eV": -2.4, "lengths_Å": {"Ru65–O66": 2.98, "Ru65–Pt60": 2.61, "O66–Pt60": 2.06}, "bonded_neighbours_Å": {"Pt60": "O66 2.06, Ru65 2.61, 9 Pt at 2.71 to 3.04", "Ru65": "O68 1.67, O69 1.79, O67 1.79, Pt60 2.61, Pt61 2.84, Pt57 2.98", "O66": "Pt55 2.01, Pt56 2.02, Pt60 2.06"}, "bader_charges_e": {"Pt60": 0.14, "Ru65": 1.69, "O66": -0.76, "sum over the atoms from the gas": -1.17}, "work_function_eV": 5.99, "dipole_e_Å": -0.1, "other_bonds_since_the_reactants": "Pt55–O66, Pt56–O66, Pt57–Ru65, Pt57–O67, Pt61–Ru65 and Pt61–O69 formed"}], "vibrations_at_its_top": {"method": "r²SCAN+rVV10, harmonic, with imaginary wavenumbers written as negative", "moving_atoms": "O4PtRu", "zero_point_energy_less_the_reactants_eV": -0.03, "wavenumbers_per_cm": [934, 697, 676, 457, 444, 428, 316, 285, 272, 206, 189, 116, 109, 98, 93, 87, 72, -116]}, "positions_Å": {"the saddle": "Pt56 4.09 4.10 12.82; Pt57 5.47 6.56 12.83; Pt60 7.04 4.01 12.79; Pt61 8.43 6.50 12.90; Ru65 6.68 5.17 15.16; O66 5.59 3.67 14.22; O67 5.43 6.41 14.82; O68 6.66 4.35 16.62; O69 8.16 6.13 14.86", "the path's end": "Pt55 5.55 1.46 12.82; Pt56 4.04 4.05 12.80; Pt57 5.49 6.48 12.89; Pt60 7.07 3.96 12.88; Pt61 8.44 6.51 12.87; Ru65 7.13 5.33 15.09; O66 5.48 3.15 13.91; O67 5.60 6.24 14.88; O68 7.29 4.07 16.18; O69 8.44 6.52 14.88"}, "notes_on_the_results": {"doubts": ["The program warned of the electronic state or energy of the surface before the step (unconfirmed nonmagnetic state).", "The single point of the path's start has a force of 0.14 eV/Å, where the run that made its structure had 0.02. That run had no spin, and the single point has moments.", "The single point of the saddle has a force of 0.11 eV/Å, where the run that made its structure had 0.03. That run had no spin, and the single point has moments.", "The program warned of the electronic state or energy of the path's end (unconfirmed nonmagnetic state)."]}}], "rates": {"about": "Rates are by transition-state theory, from each named method's energies on r²SCAN+rVV10's structures, with a value for each temperature. The spread is the range of the methods' logarithms. rev-vdW-DF2 and optB88-vdW are close kin, so their agreement shows little. Gases are ideal, with their translation, rigid rotation, symmetry number and spin. Calculated vibrations are r²SCAN+rVV10's harmonic ones, of the whole molecule and of the surface's light atoms that it engages. A small imaginary one counts as real, and any under 50 cm⁻¹ is raised to that. Every site is taken to cover 0.2 nm², to match the calculated one, to ignore its neighbours and to trap each molecule that strikes it while it's empty. Desorption follows from that by detailed balance. “At once” marks a constant over kT/h, about 10¹³ s⁻¹, where this theory fails and no spread is given. A reaction's rate is how fast an unreacted site is converted for good, if that were its only reaction. A product can fall back until its by-product leaves, or until a further step uses it up, which is assumed to take a second. Only the time that a site spends unreacted is counted, so a rate can exceed that step's. The rate includes the wait for a molecule, so it can't exceed the collisions, and methods that all reach that limit may still differ on the barrier. Tunnelling, other conformers and a weakly bound molecule's free gliding are left out, so the spread isn't the whole error. These are single steps on an ideal face, and not rates of growth.", "celsius": [150, 250, 350, 450], "gas_pressure_Pa": 10, "log10_collisions_with_a_site_per_second": [4.3, 4.3, 4.2, 4.2], "the_whole_molecule": {"vibrations": "calculated", "entropy_of_adsorption_J_per_mol_K_at_250_C_and_1_bar": -159, "desorption": {"log10_prefactor_per_second_at_250_C": 16.4, "arrhenius_activation_energy_eV_at_250_C": {"r²SCAN+rVV10": 2.28, "rev-vdW-DF2": 1.68, "optB88-vdW": 1.74}, "log10_rate_constant_per_second": {"r²SCAN+rVV10": [-10.8, -5.6, -2.1, 0.4], "rev-vdW-DF2": [-3.7, 0.1, 2.7, 4.6], "optB88-vdW": [-4.3, -0.4, 2.3, 4.2], "spread": [7.1, 5.7, 4.8, 4.2]}}, "log10_share_of_sites_taken_if_it_did_not_react": {"r²SCAN+rVV10": [0.0, 0.0, 0.0, 0.0], "rev-vdW-DF2": [0.0, 0.0, 0.0, -0.5], "optB88-vdW": [0.0, 0.0, 0.0, -0.3], "spread": [0.0, 0.0, 0.0, 0.5]}}, "reactions": [{"equation": "RuO₄ → RuO₃* + O*", "note": "By r²SCAN+rVV10 at 150 °C its product mostly falls back, so its rate rests on the assumed further step, and would be higher if that is quicker, as when its parts move apart on the metal or one of them desorbs.", "vibrations": "calculated", "over_its_transition_state_from_the_bound_molecule": {"log10_prefactor_per_second_at_250_C": 12.4, "arrhenius_activation_energy_eV_at_250_C": {"r²SCAN+rVV10": 0.59, "rev-vdW-DF2": 0.63, "optB88-vdW": 0.66}, "log10_rate_constant_per_second": {"r²SCAN+rVV10": [5.3, 6.6, 7.5, 8.2], "rev-vdW-DF2": [4.9, 6.3, 7.3, 8.0], "optB88-vdW": [4.5, 6.0, 7.0, 7.7], "spread": [0.8, 0.6, 0.5, 0.5]}}, "log10_reverse_rate_constant_per_second": {"r²SCAN+rVV10": [5.3, 6.7, 7.7, 8.4], "rev-vdW-DF2": [6.9, 8.0, 8.8, 9.4], "optB88-vdW": [7.1, 8.2, 8.9, 9.5], "spread": [1.8, 1.5, 1.2, 1.1]}, "log10_rate_of_first_reaching_its_product_per_site_per_second": {"r²SCAN+rVV10": [4.3, 4.3, 4.2, 4.2], "rev-vdW-DF2": [4.2, 4.2, 4.2, 4.2], "optB88-vdW": [4.1, 4.2, 4.2, 4.2], "spread": [0.2, 0.1, 0.0, 0.0]}, "log10_rate_per_site_per_second": {"r²SCAN+rVV10": [0.0, -0.1, -0.1, -0.2], "rev-vdW-DF2": [-2.0, -1.7, -1.5, -1.9], "optB88-vdW": [-2.7, -2.2, -2.0, -2.1], "spread": [2.7, 2.1, 1.9, 1.9]}}]}, "notes_on_the_results": {"doubts": ["The program warned of the electronic state or energy of the surface alone (unconfirmed nonmagnetic state).", "The single point of the bound molecule has a force of 0.14 eV/Å, where the run that made its structure had 0.01. That run had no spin, and the single point has moments."]}, "run_times": ["placing of the adsorbate's starts, by geometry alone: 2 s on 4 vCPUs (Intel Xeon).", "relaxations with a learned potential, and not DFT, 2 runs (69 atoms): 1 to 18 s each on one shared H100.", "anneals by molecular dynamics, and relaxations with a learned potential, and not DFT, 2 runs (69 atoms): 22 to 28 s each on one shared H100.", "search for poses with the learned potential PET-MAD-S 1.6.0 and D3 (69 atoms): 406 s on 16 vCPUs (Intel Xeon).", "r²SCAN+rVV10 relaxation, with the learned potential PET-MAD choosing the steps, 7 runs (64 to 69 atoms): 113 to 556 s each on 16 vCPUs (AMD EPYC).", "r²SCAN+rVV10 single point, with a search for lower electronic states, 5 runs (64 to 69 atoms): 1,273 to 2,852 s each on 16 vCPUs (AMD EPYC).", "r²SCAN+rVV10 relaxation of a molecule in the DFT code, with the learned potential PET-MAD choosing the steps (5 atoms): 20 s on 8 vCPUs (AMD EPYC).", "r²SCAN+rVV10 single point of a molecule in the DFT code, with a search for lower electronic states (5 atoms): 37 s on 8 vCPUs (AMD EPYC).", "search for the step's paths with the learned potential PET-MAD and D3(BJ) (69 atoms): 1,320 s on 32 vCPUs (AMD EPYC).", "r²SCAN+rVV10 search for saddles and their ends in the DFT code, with the learned potential PET-MAD choosing the steps (69 atoms): 3,654 s on 32 vCPUs (AMD EPYC).", "rev-vdW-DF2 single point of a molecule in the DFT code, with a search for lower electronic states (5 atoms): 24 s on 8 vCPUs (Intel Xeon).", "optB88-vdW single point of a molecule in the DFT code, with a search for lower electronic states (5 atoms): 24 s on 8 vCPUs (Intel Xeon).", "RPBE single point of a molecule in the DFT code, with a search for lower electronic states (5 atoms): 97 s on 8 vCPUs (Intel Xeon).", "rev-vdW-DF2 single point, with a search for lower electronic states (64 atoms): 296 s on 16 vCPUs (AMD EPYC).", "optB88-vdW single point, with a search for lower electronic states (64 atoms): 306 s on 16 vCPUs (AMD EPYC).", "RPBE single point, with a search for lower electronic states (64 atoms): 272 s on 16 vCPUs (AMD EPYC).", "rev-vdW-DF2 single points on 3 structures in the DFT code, with a search for lower electronic states (69 atoms): 785 s on 32 vCPUs (AMD EPYC).", "optB88-vdW single points on 3 structures in the DFT code, with a search for lower electronic states (69 atoms): 1,866 s on 32 vCPUs (Intel Xeon).", "RPBE single points on 3 structures in the DFT code, with a search for lower electronic states (69 atoms): 584 s on 32 vCPUs (AMD EPYC).", "r²SCAN+rVV10 force constants by finite differences in the DFT code, 5 runs (64 to 69 atoms): 219 to 2,360 s each on 16 vCPUs (AMD EPYC, Intel Xeon).", "r²SCAN+rVV10 force constants by finite differences in the DFT code (5 atoms): 130 s on 8 vCPUs (Intel Xeon).", "rev-vdW-DF2 single point, with a search for lower electronic states (69 atoms): 468 s on 32 vCPUs (Intel Xeon).", "optB88-vdW single point, with a search for lower electronic states (69 atoms): 901 s on 32 vCPUs (Intel Xeon).", "RPBE single point, with a search for lower electronic states (69 atoms): 631 s on 32 vCPUs (Intel Xeon)."]}